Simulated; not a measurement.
{"formula": "AgAu2Bi2", "space_group": "P4/mbm", "property": "electric field gradients and quadrupole couplings", "method": {"name": "r²SCAN", "program": "dft", "known_error": "These runs use's own PAW data, which differ from the ground state's."}, "notes": ["Spin–orbit coupling is left out, which can move the gradients at and beside Au and Bi. In our tests it moved some heavy elements' by next to nothing, and Bi's in Bi₂Se₃ by over half."], "caution": "Some of these results are doubtful; see the notes after them.", "structure": {"cell": {"a": 7.373, "c": 4.288}, "sites": [["Ag", "2a", 0, 0, 0], ["Au", "4g", 0.1379, 0.6379, 0], ["Bi", "4h", 0.3309, 0.8309, 0.5]], "relaxed_in": "r²SCAN", "starting_structure": "a calculated one from the Alexandria database"}, "values": {"sites": {"Ag": {"Vzz_1e21_V_per_m2": 6.55, "asymmetry": 0.0}, "Au": {"Vzz_1e21_V_per_m2": -4.03, "asymmetry": 0.36, "isotope": "197Au", "quadrupole_coupling_size_MHz": 53.3, "highest_NQR_line_MHz": 27.2}, "Bi": {"Vzz_1e21_V_per_m2": 5.32, "asymmetry": 0.19, "Vzz_axis": "at right angles to c", "isotope": "209Bi", "quadrupole_coupling_size_MHz": 54.3, "highest_NQR_line_MHz": 9.03}}}, "ground_state": {"method": "r²SCAN", "program": "dft", "energy_above_hull_meV_per_atom": 119, "magnetic_order": "none"}, "notes_on_the_results": {"notes": ["The gradients are for atoms at rest. Vzz is the tensor's principal value of largest size. A coupling is the size of eQVzz/h, for the isotope's tabulated quadrupole moment Q (Stone, IAEA, INDC(NDS)-0833, 2021, and for Bi arXiv:2503.19488).", "At Bi, a coarser mesh of k-points changes the gradient by 13%.", "By Löwdin's projections in the DFT code, Bi's p orbital along the axis of Vzz holds 1.03 electrons, and the two across it 1.13 each on average. These counts move charge from anions to cations, so they compare only between sites with like neighbours, and to about 0.03 electron. In our tests an imbalance of under 0.2 electron followed the gradient poorly.", "The gradient at Au is less sure than the known error says. Those of linear gold(I) were 11 to 38% too small, and those of square-planar gold(III) up to 1.9 mm/s off, most of all where the measured one is near zero.", "At Ag and Au, a coarser mesh of k-points may change the gradient by up to a quarter, or by 0.04 × 10²¹ V/m² where it is small."]}, "run_times": {"this_property": ["r²SCAN single point with electric field gradients (10 atoms, 1,664 k-points): 2.7 min on 4 vCPUs (Intel Xeon).", "r²SCAN single point with electric field gradients on a coarser k-mesh as a check (10 atoms, 792 k-points): 56 s on 4 vCPUs (Intel Xeon).", "r²SCAN single point (10 atoms, 384 k-points): 59 s on 4 vCPUs (Intel Xeon).", "Together these used 18 vCPU-minutes."]}}